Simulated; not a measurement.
{"title": "Br₂ breaking its Br–Br bond, on bare GaP(110)", "sort": "an etchant's dissociation", "process": "chemical etching, by neutral molecules or atoms in a vacuum, with no ions, light or solvent", "equation": "the surface + Br₂(g) → Br (on 1 Ga) + Br (on 1 P)", "notation": "A star marks an atom that is bound to the rest of the solid, a dot a dangling bond, and (g) one molecule or atom in the gas.", "surface": "bare GaP(110).", "molecules": ["Br₂, bromine"], "series": [{"series": "A molecule breaks one of its bonds on a bare surface (the surface: bare GaP(110))", "what_changes": "the etchant", "here": "Br₂"}, {"series": "A molecule breaks one of its bonds on a bare surface (the etchant: Br₂)", "what_changes": "the surface and its site", "here": "bare GaP(110)"}], "method": {"slab": "The slab was cut from the bulk crystal, with 5 atomic layers and a bare, relaxed back. The lowest 2 are held. For this record DFT relaxed all but the 24 held atoms of the slab's 60 (Ga₃₀P₃₀), in a periodic cell of 11.53 by 10.87 Å at 90° (1.25 nm²) that is 25 Å high.", "dft": "Plane-wave PAW DFT, with a cutoff of 510 eV (around which the plane waves fade out), a 2×2 mesh of k-points shifted from Γ by 0.5 and 0.5 of a step, Gaussian smearing of 0.01 eV and a dipole correction. Each gas is one molecule in a box, at the same cutoff. Structures were converged on r²SCAN+rVV10's own forces, to 0.03 eV/Å unless a doubt says otherwise, by our optimiser, in which a learned potential only chooses the next point. Each energy is then a single point with a search for lower electronic states, magnetic ones included. The values in HSE06-D3(BJ), rev-vdW-DF2, RPBE and ωB97M-V are such single points on r²SCAN+rVV10's structures, and not those methods' own minima or saddles. RPBE has no dispersion term, so can put a state that dispersion binds, as it does a large adsorbed molecule, far too high.", "search": "Paths were searched with the potential PET-MAD (PET-MAD-S 1.6, learned from r²SCAN without spin), with D3(BJ) added. From 4 choices of reacting atoms it relaxed 131 poses with the bonds half made, tried to climb from 23 of them to saddles, and drove the bonds from 10 other starts, and found 11 paths, repeats included. The choices were of these sorts: with only Br drawn to Ga; with Br drawn to Ga and Br to P; with Br drawn to Ga and Br to Ga. One of the lowest paths was then tried in DFT. A lower path, or another reaction altogether, may exist. Any barrier between the gas and the path's start wasn't searched for in DFT. Beside those counts, a second search from 40 new starts, with another learned potential, offered DFT one further path. The lowest product was sought from poses of the whole gas, and then by 427 relaxations in another learned potential, with the fragments set down at random sites or as in like cases' products. DFT relaxed 2 of the forms that those searches gave. The times that are listed leave out those searches' runs on the potentials.", "zero_point_terms": "They are harmonic, from the vibrations of 10 atoms at and around the reacting bonds, with all the others held."}, "known_errors": ["This sort of step hasn't been checked against measurements. Where 17 saddles from the same search were set against experiments, mostly for small molecules on silicon and metals, r²SCAN+rVV10's energy from the gas was off by 0.38 eV on average (70% of their mean size), and too low in 16.", "In a random 44 steps with a whole barrier, a harder search from another seed moved that by a mean 0.04 eV (3%), and lowered no highest saddle by over 0.05 eV, but in two it found only a barrier 0.3 or 0.5 eV (5 or 48%) higher. Of eight with a partial or stray path, it lowered one by 1.05 eV (75% of those barriers' mean). Of 11 with no barrier, it gave a saddle in one. ", "Energies are electronic ones, extrapolated to no smearing, with no zero-point, thermal or entropy terms and no spin–orbit coupling. They hold for this slab and coverage, and the slab's size wasn't varied for this case."], "reacting_bonds": {"mechanism_searched": "One Br–Br bond parts. The halves were drawn towards open atoms of the surface, but are free to end anywhere, or to part further.", "site_and_mechanism": "with Br drawn to Ga and Br to Ga", "bonds_to_break": ["Br61–Br62"], "pairs_that_the_search_drew_together": ["Ga49–Br61", "Ga51–Br62"]}, "outcome": "No barrier was found along this path. DFT followed it downhill to the reacted state. It starts 0.30 eV below the reactants apart, with the gas's nearest atom 4.0 Å from one of the surface's. The gas can also stay whole, as the adsorbed complex, and the barrier from that is unknown. The lowest product found is another form of Br (on 1 Ga) + Br (on 1 P).", "values": [{"quantity": "barrier from the path's start to its end", "definition": "No saddle was found, in r²SCAN+rVV10. The other methods didn't test that.", "eV": {"r²SCAN+rVV10": 0.0}}, {"quantity": "adsorption energy", "definition": "The energy of the adsorbed complex less that of the reactants apart. It's negative where the gas binds, before it reacts. Only places near the reacting sites were searched.", "eV": {"r²SCAN+rVV10": -0.72, "HSE06-D3(BJ)": -0.73, "rev-vdW-DF2": -0.72, "RPBE": -0.17, "ωB97M-V": -0.33}, "agreement": "The slab's 4 methods with dispersion agree on the sign, and span 0.40 eV, or 56% of r²SCAN+rVV10's value. RPBE, without dispersion, has the same sign as r²SCAN+rVV10.", "zero_point_term_to_add_eV": {"r²SCAN+rVV10": 0.01}}, {"quantity": "reaction energy", "definition": "The energy of the path's end less that of the reactants apart. It's negative where the step releases energy. The product is the minimum in which this path ends, and may not be the lowest.", "eV": {"r²SCAN+rVV10": -2.4, "HSE06-D3(BJ)": -2.51, "rev-vdW-DF2": -2.17, "RPBE": -1.44, "ωB97M-V": -2.33}, "agreement": "The slab's 4 methods with dispersion agree on the sign, and span 0.34 eV, or 14% of r²SCAN+rVV10's value. RPBE, without dispersion, has the same sign as r²SCAN+rVV10.", "zero_point_term_to_add_eV": {"r²SCAN+rVV10": 0.02}}, {"quantity": "reaction energy to the lowest product found", "definition": "The energy of the same bond's splitting, to the lowest product of a separate search over sites and conformers, which a learned potential proposed and DFT relaxed. No path to that product was calculated. This case's series take this value. In it Br61 is bonded to Ga49; Br62 is bonded to P59.", "eV": {"r²SCAN+rVV10": -2.99, "HSE06-D3(BJ)": -3.12, "rev-vdW-DF2": -2.72, "RPBE": -2.0, "ωB97M-V": -2.98}, "agreement": "The slab's 4 methods with dispersion agree on the sign, and span 0.40 eV, or 13% of r²SCAN+rVV10's value. RPBE, without dispersion, has the same sign as r²SCAN+rVV10."}], "states": {"about": "All of these are r²SCAN+rVV10's, unless a key names another method. An atom's number is its place in the cell, and a bonded neighbour is any atom within about 1.3 times the sum of the covalent radii, which at a saddle can be a mere contact. Energies count from the surface before the step, with any arriving gas far away. A slab's gap and edges are those of the whole thin slab at its k-points, surface states and underside included, so they aren't the material's own. Those points omit Γ, so they can overstate even the slab's gap, and serve only to compare states. Where a molecule has no bound empty level, its LUMO is a state of its box. The dipole is the whole cell's, and is positive where its positive end is on top.", "in_order": [{"state": "the surface before the step", "is": "a minimum", "bonded_neighbours_Å": {"Ga49": "P59 2.31, P55 2.31, P43 2.32", "Ga51": "P55 2.31, P57 2.31, P45 2.32"}, "bader_charges_e": {"Ga49": 0.84, "Ga51": 0.84}, "gap_eV": {"r²SCAN+rVV10": 1.84, "HSE06-D3(BJ)": 2.26}, "band_edges_from_the_vacuum_eV": {"r²SCAN+rVV10": {"highest_filled": -5.87, "lowest_empty": -4.03}, "HSE06-D3(BJ)": {"highest_filled": -6.09, "lowest_empty": -3.83}}, "dipole_e_Å": 0.0}, {"state": "the arriving gas", "is": "a molecule of Br₂", "lengths_Å": {"Br61–Br62": 2.29}, "bonded_neighbours_Å": {"Br61": "Br62 2.29", "Br62": "Br61 2.29"}, "bader_charges_e": {"Br61": 0.0, "Br62": 0.0}, "homo_lumo_gap_eV": {"r²SCAN+rVV10": 2.65, "HSE06-D3(BJ)": 3.71}}, {"state": "the adsorbed complex", "is": "a minimum off the path, the lowest that was found with the gas whole, which may lie at another site", "energy_eV": -0.72, "lengths_Å": {"Br61–Br62": 2.43, "Br61–Ga49": 2.59, "Br61–P59": 2.85}, "bonded_neighbours_Å": {"Ga49": "P55 2.32, P43 2.33, P59 2.39, Br61 2.59", "P59": "Ga53 2.32, Ga49 2.39, Ga38 2.41", "Br61": "Br62 2.43, Ga49 2.59", "Br62": "Br61 2.43"}, "bader_charges_e": {"Ga49": 0.89, "P59": -0.75, "Br61": -0.08, "Br62": -0.15, "sum over the atoms from the gas": -0.23}, "gap_eV": {"r²SCAN+rVV10": 1.27, "HSE06-D3(BJ)": 1.76}, "dipole_e_Å": -0.18}, {"state": "the path's start", "is": "no minimum, but the point from which DFT's free relaxation began, as the potential's search placed it", "energy_eV": -0.3, "lengths_Å": {"Br61–Br62": 2.28, "Ga49–Br61": 4.15, "Ga51–Br62": 4.0}}, {"state": "the path's end", "is": "a minimum", "energy_eV": -2.4, "lengths_Å": {"Br61–Br62": 3.48, "Ga49–Br61": 4.33, "Ga51–Br62": 4.3}, "bonded_neighbours_Å": {"Ga49": "P55 2.28, P59 2.31, P43 2.35", "Ga51": "P55 2.35, P57 2.37, P45 2.42, Br61 2.36", "Br61": "Ga51 2.36", "Br62": "P58 2.21"}, "bader_charges_e": {"Ga49": 0.84, "Ga51": 1.01, "Br61": -0.57, "Br62": -0.32, "sum over the atoms from the gas": -0.89}, "gap_eV": {"r²SCAN+rVV10": 1.75, "HSE06-D3(BJ)": 2.2}, "dipole_e_Å": -0.25, "other_bonds_since_the_reactants": "Ga51–Br61 and P58–Br62 formed"}]}, "structures": {"about": "Positions in Å of the reacting groups and the atoms that hold them, with the vacuum along +z. The minima and saddles are r²SCAN+rVV10's. The slab is periodic in its plane, so two bonded atoms may be printed a cell apart.", "the path's start": "P43 3.85 -1.38 11.98; P45 7.69 -1.38 11.98; Ga49 3.85 0.37 13.51; Ga51 7.68 0.36 13.52; P55 5.77 1.51 14.10; P57 9.61 1.50 14.10; P58 9.61 -3.93 14.10; P59 1.92 1.50 14.10; Br61 4.73 -1.13 17.29; Br62 7.01 -1.15 17.16", "the path's end": "P43 3.86 -1.36 12.03; P45 7.68 -1.30 12.07; Ga49 3.86 0.44 13.54; Ga51 7.61 0.23 13.95; P55 5.74 1.64 14.05; P57 9.58 1.54 14.14; P58 9.68 -4.21 13.76; P59 1.90 1.53 14.09; Br61 7.19 -0.94 15.95; Br62 9.99 -2.97 15.56"}, "run_times": ["search for the step's paths with the learned potential PET-MAD and D3(BJ) (62 atoms): 707 s on 16 vCPUs (AMD EPYC).", "starts for a second search with the learned potential PET-MAD and D3(BJ) (62 atoms): 110 s on 8 vCPUs (Intel Xeon).", "searches for saddles and their ends with a learned potential, and not DFT (62 atoms): 120 s on one shared H100.", "single points on a second search's paths with the learned potential PET-MAD and D3(BJ) (62 atoms): 19 s on 4 vCPUs (AMD EPYC).", "r²SCAN+rVV10 relaxation, with the learned potential PET-MAD choosing the steps, 5 runs (60 to 62 atoms): 77 to 125 s each on 16 vCPUs (AMD EPYC 9755, Intel Xeon, Intel Xeon Platinum 8375C).", "r²SCAN+rVV10 single point, with a search for lower electronic states, 7 runs (60 to 62 atoms): 87 to 231 s each on 16 vCPUs (AMD EPYC, AMD EPYC 9755, Intel Xeon).", "r²SCAN+rVV10 relaxation of a molecule in the DFT code, with the learned potential PET-MAD choosing the steps (2 atoms): 9 s on 8 vCPUs (AMD EPYC).", "r²SCAN+rVV10 single point of a molecule in the DFT code, with a search for lower electronic states (2 atoms): 12 s on 8 vCPUs (AMD EPYC).", "r²SCAN+rVV10 search for saddles and their ends in the DFT code, with the learned potential PET-MAD choosing the steps (62 atoms): 475 s on 16 vCPUs (Intel Xeon).", "rev-vdW-DF2 single point, with a search for lower electronic states, 2 runs (60 to 62 atoms): 38 to 72 s each on 16 vCPUs (AMD EPYC, Intel Xeon 6975P-C).", "RPBE single point, with a search for lower electronic states, 2 runs (60 to 62 atoms): 64 to 77 s each on 16 vCPUs (Intel Xeon, Intel Xeon 6975P-C).", "HSE06-D3(BJ) single point, with a search for lower electronic states, 2 runs (60 to 62 atoms): 16 to 22 s each on one H100.", "ωB97M-V single point, with a search for lower electronic states, 2 runs (60 to 62 atoms): 36 to 37 s each on one H100.", "rev-vdW-DF2 single point of a molecule in the DFT code, with a search for lower electronic states (2 atoms): 9 s on 8 vCPUs (AMD EPYC).", "RPBE single point of a molecule in the DFT code, with a search for lower electronic states (2 atoms): 5 s on 8 vCPUs (AMD EPYC).", "HSE06-D3(BJ) single point of a molecule in the DFT code, with a search for lower electronic states (2 atoms): 8 s on 8 vCPUs (AMD EPYC).", "ωB97M-V single point of a molecule in the DFT code, with a search for lower electronic states (2 atoms): 19 s on 8 vCPUs (AMD EPYC).", "rev-vdW-DF2 single points on 2 structures in the DFT code, with a search for lower electronic states (62 atoms): 120 s on 16 vCPUs (Intel Xeon).", "RPBE single points on 2 structures in the DFT code, with a search for lower electronic states (62 atoms): 101 s on 16 vCPUs (Intel Xeon).", "HSE06-D3(BJ) single points on 2 structures in the DFT code, with a search for lower electronic states (62 atoms): 34 s on one H100.", "ωB97M-V single points on 2 structures in the DFT code, with a search for lower electronic states (62 atoms): 78 s on one H100.", "r²SCAN+rVV10 force constants by finite differences in the DFT code, 3 runs (60 to 62 atoms): 881 to 1,099 s each on 16 vCPUs (AMD EPYC 9755).", "r²SCAN+rVV10 force constants by finite differences in the DFT code (2 atoms): 21 s on 8 vCPUs (AMD EPYC)."]}